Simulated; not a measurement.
{"formula": "BaFeCd2H8", "space_group": "P-3m1", "property": "band gap", "method": {"name": "HSE06, without phonons or spin–orbit coupling, but for the values that name the coupling", "program": "dft", "known_error": "In our tests on eight compounds of Cr, Fe, Co or Ni without moments, HSE06's gap was always wider than the measured one, by 0.5 to 2.3 eV, about as much as it lay above plain r²SCAN's."}, "notes": ["If this gap lies between the filled and the empty d levels of Fe, HSE06 may overstate it, since in pyrite it sets such levels over 1 eV farther apart than GW does (Zhang and Jiang, 2021, Front. Chem. 9, 747972).", "The remaining notes are on the crystal's structure and ground state.", "r²SCAN puts the magnetic metals Cr, Fe and Co too low in energy beside many of their compounds, so this crystal's energy above the hull may be too high."], "structure": {"cell": {"a": 4.698, "c": 6.891}, "sites": [["Ba", "1a", 0, 0, 0], ["Fe", "1b", 0, 0, 0.5], ["Cd", "2d", "1/3", "2/3", 0.3716], ["H", "2d", "1/3", "2/3", 0.094], ["H", "6i", 0.1504, 0.8496, 0.6421]], "relaxed_in": "r²SCAN", "starting_structure": "a calculated one from the Alexandria database"}, "values": {"band_gap_eV": 3.09, "gap_type": "indirect, but nearly direct", "valence_top_at": "L", "conduction_bottom_at": "M", "least_direct_gap_eV": 3.11, "least_direct_gap_at": "M", "band_gap_with_spin_orbit_eV": 3.08}, "ground_state": {"method": "r²SCAN", "program": "dft", "energy_above_hull_meV_per_atom": 38, "band_gap_eV": 1.75, "magnetic_order": "none"}, "notes_on_the_results": {"notes": ["The gap with spin–orbit coupling is HSE06's, less the 0.01 eV that the coupling takes from the gap in r²SCAN on this structure."]}, "run_times": {"this_property": ["HSE06 single point with band energies (12 atoms, 100 k-points, bands at 4 k-points): 25 s on 16 vCPUs (Intel Xeon).", "r²SCAN+SOC single point with band energies (12 atoms, 100 k-points, with a search for the band edges over many further k-points): 5 s on 16 vCPUs (Intel Xeon).", "Together these used 8.0 vCPU-minutes.", "Of these, the runs added for a study of the band edges with spin–orbit coupling (methods run: r²SCAN+SOC) used 80 vCPU-seconds.", "A calculation may also rest on runs that weren't added for it."]}}